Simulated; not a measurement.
{"fragment": "CH2", "formula": "CH2", "covered_by": "CH3*, 14 in the cell, or 10.3 a nm²", "face": "C54-TiSi₂(111)", "about": "Part of a network of reactions for the thermal atomic layer deposition of TiSi2 on itself. The slab was cut from the crystal at rev-vdW-DF2's lattice (a = 4.805, b = 8.267, c = 8.541 Å), and is 6.9 Å thick, with its lowest 42% of atoms held and Si outermost. In rev-vdW-DF2 it had the lowest surface energy of 26 endings of 9 low-index faces that aren't polar, each in its smallest cell, at chemical potentials midway between those of the film's equilibria with its two neighbouring solids. In rev-vdW-DF2's tests of this slab with Cl, CO and an adatom, a finer k-mesh than the energies' moved an energy of adsorption by up to 0.01 eV (1.1%), a wider cell (where the site was the same) by 0.006 eV (0.5%), and more held layers by 0.04 eV (3.5%), where the percentages are of those energies' mean size. The film is taken to be this form of the crystal, though it may grow in another, or be amorphous.", "method": "Plane-wave PAW DFT in our DFT code. rev-vdW-DF2 made the structures and vibrations, from starts that learned potentials proposed, and r²SCAN+rVV10, optB88-vdW and RPBE are single points on those structures. optB88-vdW is close kin to rev-vdW-DF2, so their agreement shows little. RPBE has no dispersion, so it binds large fragments too weakly, to the slab and to each other. A star marks what is adsorbed. Energies are electronic, with no zero-point energy unless they say so. PET-MAD ran with D3 dispersion. The slab is Ti24Si48, with its lowest 30 atoms held, in a cell of 1.36 nm² by 22.5 Å, with a dipole correction. Its k-mesh is 2×2 shifted for structures and 3×3 for energies, which are extrapolated from a Gaussian smearing of 0.2 eV. Each energy had a search for lower electronic states. rev-vdW-DF2's also tested for a magnet, and the other methods have spin only where it found one. In a bond or a structure the slab's atoms are marked (s) and the layer's (l), and z is from the slab's highest atom under the layer alone. Atoms count as bonded within 1.22 times the sum of their covalent radii plus 0.1 Å, and hollows of different stacking aren't told apart. Wavenumbers are with the slab held still, so by the reduced mass the stretch of a bond to one of its atoms is too low, by up to about half where that atom is much the lighter. The layer is held still too, so the stretch of a heavy atom's bond to one of its light atoms can be several times too low. The layer's copies are spectators, and whatever the equation names is added to them. Every structure has that same count, which stay whole on the slab but are arranged anew, and its energy is taken against the layer alone, as its own search arranged it, which needn't be the lowest way. What is added can squeeze the spectators into the rest of a small cell, which can cost more than on a wide face at this coverage. Only a metal atom that is added, bare or in a complex, may bond to spectators, and not if one of its ligands is their like. Any other bond to one counts as another species, and so as another step. Whether such a layer would form, or last at a process's temperature, isn't tested here.", "the_layer_alone_in_rev-vdW-DF2": {"copies_by_their_bonds": {"C to 1 Si": 9, "C to 1 Si and 1 Ti; H to 1 Ti": 3, "C to 1 Si and 1 Ti": 1, "C to 1 Si and 2 Ti; H to 1 Ti (×2)": 1}, "it_rebuilds_the_face": "It moves atoms of the slab by up to about 1.6 Å."}, "known_errors": ["Against 9 binding energies of H, O and small molecules on Ru, Rh and Ir, derived from measurements, the mean absolute error was 0.33 eV (29% of the mean size) in rev-vdW-DF2, 0.49 (43%) in r²SCAN+rVV10, 0.33 (29%) in optB88-vdW and 0.29 (25%) in RPBE. In rev-vdW-DF2, all of them were too strong. RPBE's error is mostly that of NH₃ and two alkanes, which it binds too weakly or not at all. In rev-vdW-DF2, 7 differences between them of over 0.2 eV (0.61 on average) were 25% off, and 100% had the right sign. So rev-vdW-DF2 missed our pass mark (0.2 eV and 25%, with differences under 50% off and 85% right in sign). Trends between faces are barely tested. No measured case had a halogen, a precursor or a large ligand, or was on Mo or a compound.", "That check is of clean faces. Among spectators only two values were checked, water's binding among O on Ru and CO's barrier to burning among O on Rh (with 0.44 of a layer, against the measured 0.5), and the mean absolute error was 0.18 eV (20% of the mean size) in rev-vdW-DF2, 0.33 (37%) in r²SCAN+rVV10, 0.18 (21%) in optB88-vdW and 0.27 (30%) in RPBE. These are too few for a pass.", "A lower arrangement may exist. A fragment that is no step's reactant has seldom had such a start.", "Of 161 random states and tops on covered faces, a search twice as long from another seed found one lower by over 0.1 eV for 29 (18%), by 1.12 eV at most, and only a higher one for 25. It found one for 1 of the 2 that had none.", "In 14 random cases with no spin in the narrower cells, VASP's r²SCAN+rVV10 gave the saddles' heights over their two ends within 0.008 eV of this program's on average (1.0% of their mean size), and 0.04 eV at worst."], "search": "The learned potential PET-MAD relaxed 124 starts, and then 96 changes to the lowest. Some were set aside, as two spectators came within bonding distance (55 starts); a spectator broke up (25 starts); one of the slab's atoms left its site (6 starts); a spectator rose out of contact with the slab (3 starts). Another learned potential relaxed the lowest again. DFT relaxed 4 of the proposed structures.", "reaction": "CH4(g) → CH2* + H2(g)", "its_energy_eV": {"covered": {"rev-vdW-DF2": 1.36, "r²SCAN+rVV10": 1.45, "optB88-vdW": 1.32, "RPBE": 1.88, "range": "0.56 eV, 37% of their mean size (0.13 eV without RPBE)", "signs": "agree"}, "clean": {"rev-vdW-DF2": 0.87, "r²SCAN+rVV10": 0.96, "optB88-vdW": 0.89, "RPBE": 1.33}}, "rise_from_the_clean_face_eV": {"rev-vdW-DF2": 0.49, "r²SCAN+rVV10": 0.5, "optB88-vdW": 0.42, "RPBE": 0.54, "range": "0.12 eV, 25% of their mean size (0.08 eV without RPBE)", "signs": "agree"}, "in_rev-vdW-DF2": {"bonded": "C to 2 Si and 1 Ti; H to 1 Ti", "bonded_on_the_clean_face": "C to 2 Si and 1 Ti; H to 1 Ti", "bonds_to_the_slab_Å": {"C1–Si(s)": [1.93, 1.95], "C1–Ti(s)": [2.19], "H3–Ti(s)": [2.01]}, "own_bonds_Å": {"C1–H2": 1.09, "C1–H3": 1.13}, "bader_charge_e": -1.32, "bader_charges_e": {"C1": -1.38, "H2": 0.08, "H3": -0.02}, "work_function_eV": {"the_layer_alone": 3.66, "with_it": 3.67}, "wavenumbers_cm-1": "386 541 568 650 794 877 1421 2615 3103", "to_the_nearest_spectators_Å": ["H2–C(l) 2.25", "H3–H(l) 2.35", "H3–H(l) 2.38"], "structure_Å": "C1 0.00 0.00 0.36; H2 -0.23 0.50 1.30; H3 -0.41 -1.04 0.56; Ti(s) 0.08 -1.36 -1.36; Si(s) -0.95 0.95 -1.05; Si(s) 1.92 0.16 0.31; C(l) -2.25 0.40 2.28; H(l) -1.80 -2.13 2.11; H(l) 0.75 -2.59 1.93"}, "doubts": ["Some of these results are doubtful; see the notes after them."], "notes_on_the_results": {"doubts": ["CH2*, with the layer, moves an atom of the slab by about 1.94 Å, so it doesn't simply lie on the face as that was cut.", "In rev-vdW-DF2 1 of 4 starts of CH2* didn't stay as they were. The lowest of those moved an atom of the surface by 2.2 Å, 0.10 eV above the given state."]}, "run_times": ["a search for a fragment's layers with the learned potential PET-MAD (168 atoms): 6,295 s on 16 vCPUs (AMD EPYC).", "anneals by molecular dynamics, and relaxations with a learned potential, and not DFT (128 atoms): 128 s on one shared H100.", "relaxations with a learned potential, and not DFT, 2 runs (128 to 131 atoms): 1 to 2 s each on one shared H100.", "rev-vdW-DF2 relaxation of a slab in our DFT code, 9 runs (128 to 131 atoms): 98 to 342 s each on 16 vCPUs (AMD EPYC, Intel Xeon).", "rev-vdW-DF2 single point on a slab in our DFT code, with a search for lower electronic states, 3 runs (128 to 131 atoms): 54 to 350 s each on 16 vCPUs (AMD EPYC, Intel Xeon).", "a search for a fragment's poses with the learned potential PET-MAD (75 atoms): 126 s on 16 vCPUs (AMD EPYC).", "a search for a fragment's poses among spectators with the learned potential PET-MAD (131 atoms): 1,823 s on 16 vCPUs (AMD EPYC).", "r²SCAN+rVV10 single point on a slab in our DFT code, with a search for lower electronic states, 2 runs (128 to 131 atoms): 147 to 279 s each on 16 vCPUs (AMD EPYC, Intel Xeon).", "optB88-vdW single point on a slab in our DFT code, with a search for lower electronic states, 2 runs (128 to 131 atoms): 39 to 74 s each on 16 vCPUs (AMD EPYC).", "RPBE single point on a slab in our DFT code, with a search for lower electronic states, 2 runs (128 to 131 atoms): 28 to 43 s each on 16 vCPUs (AMD EPYC).", "rev-vdW-DF2 force constants of an adsorbate by finite differences in our DFT code (131 atoms): 335 s on 16 vCPUs (AMD EPYC)."]}